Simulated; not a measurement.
{"formula": "PdS2", "space_group": "Pbca", "property": "Seebeck coefficient against doping and temperature", "of": {"carriers": "holes"}, "method": {"name": "Boltzmann equation at a constant relaxation time, on r²SCAN's bands with spin–orbit coupling and without rVV10", "program": "The DFT code and BoltzTraP2 26.3.1", "known_error": "In our tests on six undoped semimetals at 300 K, it had the wrong sign in four, and missed the measured coefficients by 9 to 177 μV/K. In our tests on 18 doped crystals with gaps under 1 eV in r²SCAN, it missed 76 measured coefficients by 24 μV/K in the median, and nine in ten by under 100."}, "notes": ["BoltzTraP2 interpolated the bands from 378 k-points that symmetry leaves distinct, and misses further points near the edges by about 3 meV.", "Each mass is that of one parabolic band with as many holes and the same conductivity or Seebeck coefficient. Those are of the holes alone, and count the undoped crystal's own among them.", "The values without an axis are for grains of all orientations side by side.", "While one sign of carrier conducts, the coefficient depends on how the relaxation time changes with energy, and not on its length. The second set of values has scattering in proportion to the density of states, which in doped crystals missed measurements by more, nearly always falling short, and sometimes had the wrong sign.", "Doping only moves the Fermi level in the static crystal's bands, which is crude at 10²¹ per cm³. Phonon drag and polarons are left out, and whether the crystal can be so doped or so heated isn't calculated."], "caution": "Some of these results are doubtful; see the notes after them.", "structure": {"cell": {"a": 5.479, "b": 5.562, "c": 7.512}, "sites": [["Pd", "4a", 0, 0, 0], ["S", "8c", 0.1049, 0.1104, 0.4175]], "relaxed_in": "r²SCAN+rVV10", "starting_structure": "a measured one from the Crystallography Open Database"}, "values": {"net_doping_per_cm3": [1e+18, 1e+19, 1e+20, 1e+21], "seebeck_coefficient_microvolt_per_K": {"300 K": [-36, 89, 119, 27], "600 K": [-31, -12, 112, 53], "900 K": [-21, -14, 51, 75]}, "seebeck_coefficient_with_scattering_by_density_of_states_microvolt_per_K": {"300 K": [78, 140, 91, 17], "600 K": [90, 97, 120, 34], "900 K": [96, 98, 111, 49]}, "seebeck_coefficient_by_axis_microvolt_per_K": {"a": {"300 K": [-204, -84, 125, 34], "600 K": [-170, -154, 36, 63], "900 K": [-149, -142, -62, 84]}, "b": {"300 K": [-235, -118, 120, 30], "600 K": [-199, -186, -2, 59], "900 K": [-171, -166, -97, 81]}, "c": {"300 K": [230, 237, 118, 24], "600 K": [200, 200, 169, 48], "900 K": [189, 188, 174, 71]}}, "conductivity_over_relaxation_time_1e18_per_ohm_m_s": {"300 K": [0.7, 0.77, 3.9, 36], "600 K": [3.6, 3.6, 5.0, 36], "900 K": [8.0, 8.0, 8.6, 35]}, "conductivity_over_relaxation_time_by_axis_1e18_per_ohm_m_s": {"a": {"300 K": [0.47, 0.39, 1.4, 18], "600 K": [2.4, 2.3, 2.3, 18], "900 K": [5.6, 5.5, 5.0, 18]}, "b": {"300 K": [0.75, 0.6, 1.9, 21], "600 K": [4.0, 3.8, 3.3, 21], "900 K": [8.8, 8.6, 7.4, 21]}, "c": {"300 K": [0.86, 1.3, 8.5, 69], "600 K": [4.4, 4.7, 9.5, 68], "900 K": [9.7, 10, 14, 67]}}, "undoped_seebeck_coefficient_microvolt_per_K": {"300 K": -52, "600 K": -33, "900 K": -22}, "undoped_seebeck_coefficient_with_scattering_by_density_of_states_microvolt_per_K": {"300 K": 68, "600 K": 89, "900 K": 95}, "undoped_seebeck_coefficient_by_axis_microvolt_per_K": {"a": {"300 K": -214, "600 K": -172, "900 K": -149}, "b": {"300 K": -244, "600 K": -200, "900 K": -171}, "c": {"300 K": 227, "600 K": 200, "900 K": 189}}, "undoped_conductivity_over_relaxation_time_1e18_per_ohm_m_s": {"300 K": 0.7, "600 K": 3.6, "900 K": 8.0}, "undoped_conductivity_over_relaxation_time_by_axis_1e18_per_ohm_m_s": {"a": {"300 K": 0.49, "600 K": 2.5, "900 K": 5.6}, "b": {"300 K": 0.78, "600 K": 4.1, "900 K": 8.8}, "c": {"300 K": 0.82, "600 K": 4.4, "900 K": 9.7}}, "undoped_carriers_of_each_sign_per_cm3": {"300 K": 8.1e+18, "600 K": 4.8e+19, "900 K": 1.2e+20}, "fermi_level_below_the_valence_band_top_eV": {"300 K": [-0.03, -0.01, 0.07, 0.37], "600 K": [-0.01, 0.0, 0.05, 0.36], "900 K": [0.01, 0.02, 0.06, 0.35]}, "conductivity_mass_in_electron_masses": {"300 K": [0.71, 0.71, 0.72, 0.79], "600 K": [0.73, 0.73, 0.73, 0.79], "900 K": [0.75, 0.75, 0.75, 0.8]}, "seebeck_mass_in_electron_masses": {"300 K": [1.0, 1.0, 0.99, 0.89], "600 K": [0.97, 0.97, 0.96, 0.89], "900 K": [0.94, 0.94, 0.94, 0.88]}, "highest_power_factor_over_relaxation_time_1e10_W_per_m_K2_s": {"300 K": 5.6, "600 K": 13, "900 K": 21}, "doping_at_that_power_factor_per_cm3": {"300 K": 1e+20, "600 K": 3e+20, "900 K": 7e+20}, "seebeck_coefficient_at_that_power_factor_microvolt_per_K": {"300 K": 117, "600 K": 102, "900 K": 94}, "with_a_coefficient_of_at_least_100_microvolt_per_K": {"highest_power_factor_over_relaxation_time_1e10_W_per_m_K2_s": {"900 K": 21}, "doping_at_that_power_factor_per_cm3": {"900 K": 6e+20}, "seebeck_coefficient_at_that_power_factor_microvolt_per_K": {"900 K": 101}}, "gap_of_these_bands_eV": 0.08}, "ground_state": {"method": "r²SCAN+rVV10", "program": "dft", "energy_above_hull_meV_per_atom": 0, "magnetic_order": "none"}, "notes_on_the_results": {"notes": ["The undoped crystal's own electrons and holes change the coefficient by 10 μV/K or more up to 10¹⁹ per cm³ at 300 K, up to 10²⁰ at 600 K and up to 10²⁰ at 900 K, and the second set's often at heavier doping and lower temperature too. Those values, of which some even have their sign reversed, hang on the gap, and on giving electrons and holes the same relaxation time. r²SCAN usually makes a gap too narrow. HSE06 gives these bands a gap of 0.86 eV.", "The bands have a gap of 0.08 eV, against a gap of 0.08 eV without spin–orbit coupling. A narrow gap or an overlap can change much with the method, and these results with it.", "Within 0.3 eV of their top, the valence bands have maxima at Γ (one valley).", "The undoped values hang on the gap, and the coefficient above all on the assumption that electrons and holes have the same relaxation time. At 300, 600 and 900 K the two sets disagree even in its sign, so the bands alone don't settle it.", "The highest power factor is sought among the dopings of 10¹⁷ to 10²¹ per cm³ that give the coefficient the carriers' own sign, and leave the Fermi level within 0.5 eV of the gap. At 900 K its coefficient is under 100 μV/K in size, so the carriers' own conduction of heat would leave a poor thermoelectric.", "The remaining notes are on the crystal's structure and ground state.", "Learned potentials relaxed some other structures of this formula and put them higher, and DFT didn't calculate them, so one may still be lower.", "In r²SCAN+rVV10, a gap as narrow as this crystal's is often half the real one, or less."]}, "run_times": {"this_property": ["r²SCAN single point, 2 runs (12 atoms): 4 s (36 k-points) and 12 s (200 k-points) on 4 vCPUs (AMD EPYC).", "r²SCAN single point with band energies (12 atoms, 96 k-points, bands at 117 k-points): 8 s on 16 vCPUs (AMD EPYC).", "r²SCAN single point with band energies, 2 runs (12 atoms, 96 k-points, bands at 16 k-points): 8 to 14 s each on 4 vCPUs (AMD EPYC).", "r²SCAN+SOC single point with band energies, 4 runs (12 atoms, 90 k-points): from 32 s (bands at 39 k-points) to 2.2 min (bands at 155 k-points) on 16 vCPUs (AMD EPYC), summing to 5.2 min.", "BoltzTraP2, band interpolation and Boltzmann transport (12 atoms, 8 bands, 378 irreducible k-points): 17 s on 4 vCPUs (AMD EPYC).", "BoltzTraP2, band interpolation and search for valleys (12 atoms, 8 bands, 378 irreducible k-points): 13 s on 4 vCPUs (AMD EPYC).", "Together these used 90 vCPU-minutes."]}}